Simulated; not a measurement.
{"material": "amorphous Al₂Hf₂O₇ on GaSb", "family": "amorphous insulators on silicon, germanium and other cubic channels", "design": {"channel": "GaSb", "host": "Hf", "guest": "Al", "share": 0.5, "nitrogen": 0}, "what": "one cell of amorphous Al₂Hf₂O₇", "formula": "Al20Hf20O70", "method": "Quenched from the melt with the learned potential PET-MAD, which also gave the vibrations, and relaxed with its cell in r²SCAN (our DFT code). The gap with vibrations is from one snapshot, so its difference from the gap at rest is noisy. A gap is at Γ. It passes over one filled level for every 20 anions, and up to as many empty ones that are spread over fewer than ten atoms. The optical permittivity is from r²SCAN in VASP.", "check_against_measurements": {"summary": "This method failed its check, against internal photoemission from one group on 12 channels and photoemission from seven groups on silicon. Between channels, a change in the insulator's conduction edge over the channel's valence edge was 0.68 eV off (root mean square), where 0.5 was allowed and predicting no change gives 0.70. A change of insulator was 0.69 eV off for electrons, against 0.64, and 0.87 for holes, against 0.92. Without silica, both were about twice as far off as predicting no change. Against internal photoemission, the conduction edges of insulators other than silica lay 0.5 eV too low on silicon, on average, and 0.5 eV too high on germanium. Barriers for holes were 0.7 eV too high on average, and Al₂O₃'s and HfO₂'s on silicon 0.9 to 2.3 eV too high. Nine of the alloy channels weren't compared, SiGe among them. The channel's gap, which the barrier for electrons subtracts, is unchecked, as are the density, the permittivity and the bonds.", "properties": {}}, "caveats": ["By our own rule, a cell is partly crystallised if its cations' strongest Bragg peak is over half a perfect crystal's. Glassy ones have 0.15 to 0.4 of it, and some lie between.", "The hybrid's gaps of these glasses can miss those of real films by about 2 eV either way. Silica's is 9.9 eV against a measured 8.9 (Afanas'ev and Stesmans, 2000)."], "quench_ps": 13.8, "partly_crystallised": false, "density_g_cm3": 6.605, "optical_permittivity_zz": 3.562, "gap_ev": {"r2scan": 4.712, "hse06": 5.762, "dielectric_dependent_pbe0": 6.805, "dielectric_dependent_pbe0_with_vibrations": 6.727}, "cations": {"Al": {"anions_around": 4.6, "median_bond_angstrom": 1.808}, "Hf": {"anions_around": 6.6, "median_bond_angstrom": 2.128}}, "largest_force_left_ev_angstrom": 0.027, "structure_from_learned_potential": {"lattice_angstrom": [[10.969, 0.0, 0.0], [0.0, 10.969, 0.0], [0.0, 0.0, 10.969]], "sites_fractional": [["O", 0.7333, 0.0689, 0.5958], ["O", 0.1967, 0.3906, 0.5133], ["O", 0.6521, 0.5876, 0.9944], ["O", 0.3392, 0.4156, 0.8279], ["O", 0.7647, 0.4829, 0.4072], ["Al", 0.8196, 0.0378, 0.1985], ["O", 0.9248, 0.3694, 0.2627], ["O", 0.1515, 0.3417, 0.2653], ["O", 0.6757, 0.3422, 0.1348], ["Hf", 0.7596, 0.6913, 0.4604], ["O", 0.778, 0.2688, 0.4911], ["Al", 0.0032, 0.8765, 0.5022], ["O", 0.9471, 0.9695, 0.6215], ["O", 0.0989, 0.3746, 0.765], ["Al", 0.164, 0.6685, 0.1069], ["O", 0.5368, 0.0443, 0.3837], ["Al", 0.573, 0.4523, 0.0598], ["Hf", 0.0218, 0.2868, 0.1284], ["Al", 0.4526, 0.0719, 0.9956], ["Hf", 0.3657, 0.3648, 0.4787], ["Al", 0.0525, 0.5765, 0.55], ["O", 0.4783, 0.087, 0.1586], ["O", 0.2531, 0.5694, 0.0053], ["Al", 0.0926, 0.2955, 0.6023], ["O", 0.6015, 0.36, 0.9145], ["O", 0.0302, 0.2406, 0.4404], ["O", 0.8345, 0.9655, 0.8917], ["O", 0.9274, 0.3914, 0.9888], ["O", 0.8566, 0.4587, 0.7594], ["O", 0.9713, 0.2012, 0.6629], ["O", 0.0308, 0.0089, 0.414], ["Al", 0.6453, 0.6961, 0.8633], ["O", 0.1642, 0.0802, 0.7969], ["O", 0.3743, 0.4604, 0.3225], ["O", 0.5406, 0.5664, 0.1803], ["O", 0.3862, 0.1787, 0.8895], ["Hf", 0.8917, 0.1153, 0.5039], ["Hf", 0.98, 0.0526, 0.7855], ["Hf", 0.266, 0.4503, 0.165], ["O", 0.5039, 0.8007, 0.2331], ["Hf", 0.9407, 0.8252, 0.9468], ["O", 0.1289, 0.7817, 0.5043], ["O", 0.4316, 0.2592, 0.629], ["O", 0.4497, 0.4924, 0.5895], ["O", 0.6925, 0.9421, 0.1859], ["Hf", 0.7285, 0.2319, 0.9776], ["O", 0.3372, 0.2137, 0.3616], ["Al", 0.9505, 0.3458, 0.8255], ["Hf", 0.2809, 0.7536, 0.6216], ["O", 0.9792, 0.4277, 0.5455], ["O", 0.6821, 0.8347, 0.5221], ["O", 0.623, 0.8523, 0.7717], ["O", 0.8672, 0.2088, 0.8593], ["Hf", 0.7499, 0.3253, 0.3115], ["Al", 0.3257, 0.312, 0.9515], ["O", 0.6139, 0.0821, 0.9453], ["Hf", 0.6011, 0.1724, 0.549], ["Hf", 0.5126, 0.4099, 0.7539], ["Al", 0.5441, 0.6248, 0.6025], ["O", 0.2816, 0.9239, 0.6876], ["O", 0.0743, 0.5308, 0.1312], ["O", 0.0683, 0.1268, 0.1989], ["Hf", 0.109, 0.9492, 0.1533], ["Hf", 0.3242, 0.1066, 0.6957], ["O", 0.0183, 0.601, 0.8774], ["Hf", 0.211, 0.8991, 0.869], ["O", 0.0365, 0.8542, 0.7985], ["O", 0.8479, 0.1682, 0.102], ["O", 0.5669, 0.2789, 0.3794], ["Hf", 0.79, 0.4264, 0.5846], ["Al", 0.8961, 0.6163, 0.7589], ["O", 0.6364, 0.8161, 0.9851], ["O", 0.3551, 0.9511, 0.9662], ["Al", 0.1731, 0.6963, 0.362], ["O", 0.1343, 0.7995, 0.0218], ["O", 0.8071, 0.1271, 0.3301], ["O", 0.0586, 0.9973, 0.9768], ["Al", 0.6764, 0.9406, 0.8917], ["Al", 0.5741, 0.891, 0.625], ["Hf", 0.1997, 0.5445, 0.8279], ["Al", 0.0461, 0.3992, 0.3825], ["Al", 0.9581, 0.5477, 0.0238], ["Al", 0.475, 0.168, 0.3012], ["O", 0.2376, 0.9859, 0.2733], ["O", 0.7678, 0.6954, 0.267], ["O", 0.4152, 0.3793, 0.0725], ["O", 0.925, 0.6565, 0.6057], ["Al", 0.9155, 0.7641, 0.2403], ["O", 0.9003, 0.6895, 0.0799], ["O", 0.1873, 0.3177, 0.0339], ["Hf", 0.6459, 0.7159, 0.1362], ["O", 0.0783, 0.5661, 0.391], ["O", 0.1758, 0.5938, 0.6492], ["O", 0.3154, 0.6904, 0.4431], ["O", 0.573, 0.6395, 0.4374], ["Al", 0.5499, 0.9552, 0.2508], ["O", 0.5494, 0.5922, 0.7752], ["O", 0.907, 0.7959, 0.4028], ["O", 0.2681, 0.6393, 0.2254], ["O", 0.0848, 0.7678, 0.2404], ["Hf", 0.442, 0.6399, 0.3198], ["O", 0.7044, 0.5884, 0.6139], ["O", 0.9224, 0.9134, 0.1635], ["Hf", 0.1683, 0.1307, 0.3669], ["O", 0.4944, 0.0348, 0.6349], ["O", 0.8103, 0.7147, 0.8458], ["O", 0.4641, 0.7661, 0.6162], ["O", 0.2104, 0.1616, 0.5676], ["O", 0.2649, 0.7226, 0.8098], ["O", 0.6495, 0.325, 0.6636]]}, "structure_after_r2scan": {"lattice_angstrom": [[11.028, -0.265, -0.109], [-0.265, 10.789, -0.17], [-0.109, -0.17, 11.059]], "sites_fractional": [["O", 0.7181, 0.0608, 0.5912], ["O", 0.1981, 0.3841, 0.5017], ["O", 0.6493, 0.592, 0.9991], ["O", 0.3399, 0.416, 0.8299], ["O", 0.7689, 0.4838, 0.4025], ["Al", 0.8204, 0.0339, 0.1944], ["O", 0.9274, 0.3631, 0.2699], ["O", 0.151, 0.3403, 0.2645], ["O", 0.6736, 0.3508, 0.1389], ["Hf", 0.7515, 0.6871, 0.4508], ["O", 0.7764, 0.2655, 0.4916], ["Al", 0.0025, 0.87, 0.5077], ["O", 0.9395, 0.964, 0.623], ["O", 0.1042, 0.3724, 0.7597], ["Al", 0.1615, 0.6644, 0.1068], ["O", 0.5342, 0.054, 0.3805], ["Al", 0.5689, 0.4552, 0.0623], ["Hf", 0.0174, 0.2859, 0.1291], ["Al", 0.464, 0.0813, 0.9905], ["Hf", 0.3685, 0.3726, 0.4754], ["Al", 0.056, 0.5898, 0.5497], ["O", 0.4835, 0.0958, 0.1563], ["O", 0.253, 0.5686, 0.0076], ["Al", 0.0959, 0.2951, 0.5977], ["O", 0.6017, 0.3628, 0.915], ["O", 0.024, 0.2355, 0.4431], ["O", 0.8433, 0.9613, 0.9039], ["O", 0.8978, 0.3855, 0.004], ["O", 0.8607, 0.4471, 0.7575], ["O", 0.9672, 0.2038, 0.6638], ["O", 0.0267, 0.0022, 0.4197], ["Al", 0.6538, 0.6948, 0.8661], ["O", 0.1649, 0.0798, 0.7984], ["O", 0.371, 0.465, 0.3218], ["O", 0.5237, 0.576, 0.1734], ["O", 0.3914, 0.1813, 0.8822], ["Hf", 0.8835, 0.107, 0.5027], ["Hf", 0.9825, 0.043, 0.7906], ["Hf", 0.2663, 0.4485, 0.1623], ["O", 0.4947, 0.8098, 0.2327], ["Hf", 0.9437, 0.8206, 0.9542], ["O", 0.1231, 0.7712, 0.515], ["O", 0.4296, 0.2618, 0.6232], ["O", 0.4422, 0.4993, 0.5978], ["O", 0.6865, 0.9397, 0.1809], ["Hf", 0.7431, 0.2566, 0.9804], ["O", 0.3362, 0.2132, 0.3637], ["Al", 0.9524, 0.3219, 0.7882], ["Hf", 0.2919, 0.7529, 0.625], ["O", 0.9843, 0.4292, 0.5455], ["O", 0.6826, 0.8348, 0.51], ["O", 0.6456, 0.8619, 0.7641], ["O", 0.879, 0.1986, 0.8641], ["Hf", 0.7527, 0.3205, 0.3098], ["Al", 0.3196, 0.3083, 0.9476], ["O", 0.6226, 0.0909, 0.9445], ["Hf", 0.5945, 0.1768, 0.5453], ["Hf", 0.5122, 0.4089, 0.7551], ["Al", 0.5472, 0.63, 0.6057], ["O", 0.2794, 0.9235, 0.691], ["O", 0.0729, 0.5175, 0.1253], ["O", 0.0581, 0.1247, 0.2054], ["Hf", 0.1077, 0.95, 0.1578], ["Hf", 0.3242, 0.1081, 0.695], ["O", 0.0223, 0.5917, 0.8827], ["Hf", 0.2139, 0.8992, 0.8734], ["O", 0.0343, 0.8487, 0.8036], ["O", 0.8412, 0.1695, 0.1068], ["O", 0.5653, 0.2899, 0.3808], ["Hf", 0.7933, 0.4333, 0.5798], ["Al", 0.9054, 0.6094, 0.7651], ["O", 0.6358, 0.8197, 0.9773], ["O", 0.3615, 0.9563, 0.9657], ["Al", 0.1719, 0.6997, 0.3618], ["O", 0.1369, 0.7977, 0.0251], ["O", 0.8058, 0.1174, 0.3308], ["O", 0.0677, 0.9975, 0.9821], ["Al", 0.684, 0.9487, 0.8934], ["Al", 0.5968, 0.9088, 0.6218], ["Hf", 0.2031, 0.5435, 0.8289], ["Al", 0.0517, 0.3972, 0.3866], ["Al", 0.953, 0.5388, 0.0232], ["Al", 0.4706, 0.1758, 0.2994], ["O", 0.2348, 0.9909, 0.2793], ["O", 0.7578, 0.6985, 0.2578], ["O", 0.4122, 0.3747, 0.0713], ["O", 0.9258, 0.6484, 0.6144], ["Al", 0.9136, 0.7567, 0.2389], ["O", 0.907, 0.6816, 0.0829], ["O", 0.1828, 0.309, 0.0303], ["Hf", 0.6338, 0.7294, 0.1332], ["O", 0.0816, 0.5647, 0.3923], ["O", 0.1827, 0.5894, 0.6489], ["O", 0.3158, 0.7113, 0.4399], ["O", 0.5648, 0.631, 0.4372], ["Al", 0.5485, 0.9656, 0.2468], ["O", 0.5569, 0.5939, 0.7745], ["O", 0.9106, 0.7797, 0.4025], ["O", 0.2623, 0.6393, 0.2277], ["O", 0.0832, 0.7665, 0.2417], ["Hf", 0.4374, 0.6506, 0.3191], ["O", 0.7035, 0.5903, 0.6077], ["O", 0.9191, 0.9076, 0.1629], ["Hf", 0.1635, 0.1339, 0.3726], ["O", 0.4918, 0.0382, 0.6336], ["O", 0.8163, 0.7031, 0.8515], ["O", 0.4733, 0.7724, 0.6207], ["O", 0.2041, 0.159, 0.5709], ["O", 0.2696, 0.725, 0.8138], ["O", 0.6477, 0.3339, 0.6584]]}, "run_times": ["r²SCAN and HSE06 on the channel's crystal in our DFT code (8 atoms): 64 s on 16 vCPUs (AMD EPYC).", "melt, quench and vibrations of the glass with PET-MAD, 6 runs (110 atoms): 1,183 to 3,055 s each on 4 vCPUs (AMD EPYC, Intel Xeon).", "r²SCAN relaxation of the glass in our DFT code, 6 runs (110 atoms): 103 to 421 s each on 16 vCPUs (AMD EPYC, Intel Xeon).", "levels of the glass in our DFT code, once with HSE06 and twice with dielectric-dependent PBE0, 6 runs (110 atoms): 289 to 497 s each on 16 vCPUs (AMD EPYC).", "melt and quench of the insulator on the channel with PET-MAD, 10 runs (265 atoms): 516 to 1,347 s each on 16 vCPUs (AMD EPYC, Intel Xeon).", "r²SCAN relaxation of the stack in our DFT code, 10 runs (265 atoms): 370 to 1,816 s each on 16 vCPUs (AMD EPYC, Intel Xeon)."]}